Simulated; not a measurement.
{"formula": "BaCaMgSn2", "space_group": "I-4m2", "property": "optical response and colour of a metal", "method": {"name": "r²SCAN", "program": "dft", "known_error": "In our tests on 21 metals, its reflectance near 633 nm missed the measured one by 4 percentage points in the median, but by 19 to 28 in copper, TiN and AuAl₂, and in an earlier test by 38 in VN."}, "notes": ["The spectrum is that of independent particles, without local fields or spin–orbit coupling. The free electrons' damping isn't calculated, but taken as 0.1 eV. The transitions between bands are smeared by 0.1 eV, and their lifetimes, which would smooth peaks and dips, are left out.", "A reflectance is a flat surface's at normal incidence, and the colour is that of its mirror reflection in daylight. They and ε are means over polarisations. The film is free-standing and has that mean ε, and the sunlight is AM1.5G. The sphere is far smaller than the wavelength, and a value for a range is a mean over photon energy. The dip is the lowest clear local minimum from 390 to 750 nm, and its place is only rough."], "caution": "Some of these results are doubtful; see the notes after them.", "structure": {"cell": {"a": 5.057, "c": 12.905}, "sites": [["Ba", "2a", 0, 0, 0], ["Ca", "2c", 0, 0.5, 0.25], ["Mg", "2d", 0, 0.5, 0.75], ["Sn", "4e", 0, 0, 0.3875]], "relaxed_in": "r²SCAN", "starting_structure": "a calculated one from the Alexandria database"}, "values": {"unscreened_plasma_energy_of_free_electrons_eV": null, "polarisation_of_plasmon_and_onset": "none, as they are those of the mean ε", "lowest_plasmon_eV": null, "interband_onset_eV": null, "reflectance_percent": {"450 nm": 44, "550 nm": 47, "633 nm": 44, "650 nm": 44}, "permittivity_at_633_nm": {"ε1": 8.9, "ε2": 16}, "dip_in_reflectance": {"wavelength_nm": 480, "reflectance_percent": 43}, "interband_ε2": {"0.5 eV": 12, "0.75 eV": 12, "1 eV": 12, "1.25 eV": 24, "1.5 eV": 15, "2 eV": 16, "3 eV": 17, "5 eV": 5.0}, "colour_CIELAB": {"L*": 73, "a*": -1, "b*": 1, "C*": 1}, "sunlight_absorbed_by_an_opaque_piece_percent": 54, "daylight_through_a_10_nm_film_percent": 27, "width_of_hyperbolic_range_eV": 0.0, "absorption_of_a_small_sphere_in_water_um2_per_um3": {"400 to 700 nm": 13, "700 to 1350 nm": 4.3}, "mean_interband_ε2_from_800_to_2500_nm": 15}, "ground_state": {"method": "r²SCAN", "program": "dft", "energy_above_hull_meV_per_atom": 89, "magnetic_order": "none"}, "notes_on_the_results": {"notes": ["In this method it is a semimetal, whose few free carriers depend on how the Fermi level is smeared. Their plasma energy comes out about 1.4 eV (1.5 across c and 1.2 along c), which is too rough to count as a value, and the plasmon gets none either.", "Up to 8 eV, the mean ε₂ of the transitions between bands has local peaks of 15 at 0.6 eV, 24 at 1.3 eV, 17 at 2.2 eV and 17 at 3.0 eV. It is already over 1 at 0.3 eV, the lowest energy that is looked at, so no onset is given.", "The absorption of a small sphere of it in water has no strong, clear peak between 0.5 and 5 eV, but rises to 108 μm² per μm³ by 5 eV. The sphere's plasmon needs ε₁ near −3.5 and a small ε₂.", "From 1.32 eV to 1.60 eV, ε₁ is negative for one polarisation and positive for another, and that is the widest of several such stretches. But to count as hyperbolic it has to be larger in size than ε₂ in both, and no such range is 0.05 eV wide. Within that stretch it comes nearest at 1.44 eV, where ε is 12 + 13i across c and −4.5 + 24i along c."]}, "run_times": {"this_property": ["r²SCAN single point with independent-particle optics (5 atoms, 392 k-points, 196-point k-mesh for the optics, 85 bands, k·p interpolation between the k-points): 38 s on 4 vCPUs (AMD EPYC)."]}}